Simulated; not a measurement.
{"formula": "CsNd2CuS4", "space_group": "Cmcm", "property": "relaxed structure and formation energy", "method": {"name": "r²SCAN+rVV10", "program": "our DFT code"}, "notes": ["A learned potential took the relaxation's first steps, and DFT finished it. No distortion of lower symmetry was looked for, except any that an order of spins or orbitals brings, so the crystal may be unstable against one.", "The hull is built from a list of measured and predicted phases of these elements, in the same method. Most of those were relaxed by a learned potential and then loosely by DFT, which in a few left the potential's cell as it was.", "A label such as S1 counts that element's sites, in the structure's order.", "The formation energy is relative to bcc Cs, double hcp Nd, fcc Cu and orthorhombic S₈.", "Our list of phases has no other structure of this formula, so none was compared.", "Nd is calculated as trivalent, with its 4f electrons held in the core, so their moment and levels are left out. Its PAW file is pslibrary's, regenerated with an added f projector that was set by agreement with VASP.", "Holding 4f in the core leaves false steps in formation energy from one lanthanide to the next. The energy above the hull mostly cancels these steps. A frozen 4f shell overstates the lanthanides' contraction. In our r²SCAN tests against measured cells, insulators' volumes were typically 2% too large with Pr or Nd and 1 to 2% too small with Dy to Tm, against 0.5% too large with Y, La or Lu.", "r²SCAN+rVV10 puts Cu's and Ag's filled d levels too high, so such a compound's gap is typically 0.6 to 1.1 eV too narrow, and can close."], "structure": {"cell": {"a": 4.088, "b": 14.335, "c": 14.051}, "sites": [["Cs", "4c", 0, 0.1033, 0.25], ["Nd", "8f", 0, 0.3654, 0.0599], ["Cu", "4c", 0, 0.8318, 0.25], ["S", "4a", 0, 0, 0], ["S", "4c", 0, 0.4169, 0.25], ["S", "8f", 0, 0.2581, 0.6111]], "relaxed_in": "r²SCAN+rVV10", "before_relaxation": {"source": "a calculated one from the Alexandria database", "space_group": "Cmcm", "cell": {"a": 4.123, "b": 14.462, "c": 14.158}, "sites": [["Cs", "4c", 0, 0.1042, 0.25], ["Nd", "8f", 0, 0.3657, 0.0604], ["Cu", "4c", 0, 0.8328, 0.25], ["S", "4a", 0, 0, 0], ["S", "4c", 0, 0.4171, 0.25], ["S", "8f", 0, 0.2565, 0.6098]]}}, "values": {"formation_energy_eV_per_atom": -1.899, "energy_above_hull_meV_per_atom": 0, "band_gap_eV": 1.04, "gap_is_direct": false, "least_direct_gap_eV": 1.07, "density_g_per_cm3": 4.95, "volume_Å3_per_atom": 25.73, "magnetic_order_without_4f_moments": "none", "dimensions_of_bonding": 3, "is_polar": false, "nearest_neighbours_Å": {"Cu–S": 2.34, "Nd–S": 2.77, "Cs–S": 3.37}, "neighbours": {"Cs": "8 S (2 at 3.37, 4 at 3.45 and 2 at 3.81 Å) [1 more S at 4.49 Å]", "Nd": "6 S at 2.77 to 2.93 Å and 2 Cu at 3.40 Å [NdS₆ octahedron, angles 83 to 96°]", "Cu": "4 S (2 at 2.34 and 2 at 2.38 Å) and 4 Nd at 3.40 Å [CuS₄ tetrahedron, angles 106 to 118°]", "S1": "4 Nd at 2.93 Å and 2 Cs at 3.81 Å", "S2": "2 Cu at 2.38 Å (118° apart), 2 Nd at 2.77 Å and 2 Cs at 3.37 Å", "S3": "1 Cu at 2.34 Å, 3 Nd (2 at 2.80 and 1 at 2.85 Å) and 2 Cs at 3.45 Å"}, "shortest_distances_of_other_pairs_Å": {"Cs–Cu": 3.86}, "lowest_mixture_of_other_formulas": [{"formula": "CsNdS2", "space_group": "P6_3/mmc", "share_of_atoms": 0.5, "formation_energy_eV_per_atom": -2.136, "structure_is_from": "the Materials Project"}, {"formula": "NdCuS2", "space_group": "P2_1/c", "share_of_atoms": 0.5, "formation_energy_eV_per_atom": -1.632, "structure_is_from": "the Materials Project"}], "energy_above_that_mixture_meV_per_atom": -15}, "notes_on_the_results": {"notes": ["Through its 6 S, Nd shares edges with 5 Nd and 2 Cu, and corners with 3 Nd (Nd–S–Nd 149 to 180°) and 1 Cu. Through its 4 S, Cu shares edges with 4 Nd, and corners with 2 Nd and 2 Cu (Cu–S–Cu 118°). That count leaves out Cs.", "The relaxed crystal is itself among the listed phases, one from Alexandria.", "No moments survive from a start with parallel spins.", "The band gap is indirect, from the zone-boundary point k = (0, 1, 0.5) to the zone-boundary point k = (0, 1, 0). At their nearest, the two edges' k-points lie 0.22 Å⁻¹ apart. The least direct gap lies at the zone-boundary point k = (0, 1, 0). Here k is in the reciprocal axes of the conventional cell."], "on_the_method": {"known_error": "On compounds with a large volume per atom in our tests, it missed measured formation enthalpies by 0.06 eV per atom and volumes by 1.7% on average. Its competing phases and elements may have used any of our builds. Put on one zero, their energies agreed within 0.13 meV per atom in nine of ten, but about one magnetic run in fifty ended in another state."}}, "run_times": {"relaxation_and_ground_state": ["The learned potential PET-OMat, first guess at the structure, which DFT may not use (16 atoms): 9 s on 4 vCPUs (AMD EPYC).", "Our DFT code, r²SCAN+rVV10 single point (16 atoms, 24 k-points, spin-polarised): 38 s on 4 vCPUs (Intel Xeon).", "Our DFT code, r²SCAN+rVV10 single point (16 atoms, 96 k-points): 16 s on 16 vCPUs (Intel Xeon).", "Our DFT code, r²SCAN+rVV10 relaxation (16 atoms, 24 k-points, 5 steps): 13 s on 16 vCPUs (Intel Xeon).", "Our DFT code, r²SCAN+rVV10 single point with band energies, 2 runs (16 atoms, 24 k-points): 6 s (bands at 60 k-points) and 13 s (bands at 24 k-points) on 16 vCPUs.", "Together these used 16 vCPU-minutes."]}}